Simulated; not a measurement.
{"subject": "A step of wet etching: the Ge–H bond of Ge(SiH₃)₃–H, attacked in water by OH⁻, with 3 further water molecules", "context": "The cluster is a free molecule that stands for one site of SiGe, with no lattice to hold it. The etchant is met in TMAH, KOH and ammonia baths. Clusters and etchants are crossed systematically, so this needn't be a workable etch, and one step's rate isn't a film's etch rate.", "cluster_smiles": "[SiH3][Ge:1]([SiH3])([SiH3])[H:2]", "etchant_smiles": "[OH-:3]", "numbered_atoms": "1 is the centre, 2 leaves it, and 3 or an atom like it attacks. Protons on N, O, S and halogens are free to move, so the names are of the starting forms.", "total_charge": -1, "method": {"search": "A learned potential (OrbMol-v2), with a correction for the solvent that we fitted to DFT, searched at random for the complexes, intermediates and saddles, with protons passing directly or by way of the other molecules. It kept only paths on which the named etchant breaks the named bond, though a water may bind the centre too, and which leave the cluster's other bonds whole. So an attack by another of the molecules, on another bond or on a capping group may be faster. Most of that search ran on a quicker network that we taught to copy the potential, which then refined the lowest. All structures are closed shells, so no path by way of radicals, or of the solid's own electrons and holes, was searched.", "structures_and_vibrations": "B3LYP-D4 in PySCF, in a C-PCM continuum of water with SMD's radii (but at least 2 Å for metals), then converged the lowest candidates, followed each saddle downhill to both its ends by relaxations in short steps, and gave the vibrations, by differences of its forces. Its basis is def2-SVP on H to F, and def2-TZVP on heavier atoms without the main groups' f functions, with diffuse functions on N, chalcogens and halogens. Every structure, vibration and energy here is from DFT or beyond. ", "energies": "Final energies are single points by PySCF, in the def2-TZVPD basis with density fitting, in SMD's continuum of water at 25 °C, with SMD18's radii for Br and I and at least 2 Å for each metal. Elements past Kr have def2's scalar-relativistic core potentials, and there is no other relativity, no spin–orbit coupling and no counterpoise correction. The second continuum is C-PCM, with 1.2 times the van der Waals radii (1.32 Å for H, and at least 2.4 Å for metals) and no surface tensions. The values in a vacuum are on the same structures. There most ions with two or more negative charges don't bind their last electrons, which only the basis holds in. CCSD(T) is a composite estimate of its basis limit in a vacuum, with ωB97M-V's solvation energy added: Hartree–Fock in quadruple zeta, MP2's correlation extrapolated from triple and quadruple zeta (both by PySCF), and Psi4's DLPNO-CCSD(T) less its local MP2 in triple zeta, with its normal cut-offs, but for a tight one on pairs and looser ones on triples. The bases are jun-cc-pV(n+d)Z for H, B to F and Al to Cl, cc-pwCVnZ for the d block, and aug-cc-pwCVnZ less its highest diffuse shell for the heavier p block, with core potentials from Cu on. The d block's outer cores and the heavier p block's d shells are correlated, and other cores are frozen. On 14 small reactions of ours, the local approximation was 0.014 eV (0.6% of their mean size) from canonical CCSD(T) on average, and at most 0.04 eV (3%), and bound every complex a little too weakly.", "charges_and_bond_orders": "Charges, Wiberg's bond orders (both in intrinsic atomic orbitals) and frontier levels are ωB97M-V's in SMD. Atoms are numbered by their lines in that point's own structure, and angles are in degrees.", "free_energies": "A free energy adds to each method's energy the zero-point and thermal terms of a rigid rotor and harmonic oscillator, with Grimme's free-rotor entropy for soft modes, at 1 mol/L. Each state is the lowest arrangement that was found for it, with no symmetry number or entropy of conformers, so values are for one bond. Changes of conformer and of hydrogen bonds, the moves of protons away from an intermediate's centre or within the reactants' and products' complexes, and a metal's uptake of water are all taken to be fast.", "barriers_and_rates": "The barrier is the largest rise in free energy along the path, from the separate reactants, their complex, or any intermediate that is reached before that rise's top. B3LYP-D4, with estimated thermal terms, judges which minima off the path are so reached. But where such a minimum seemed deep enough to raise the barrier, and its way in lay within about 30 kJ/mol of that top, ωB97M-V at 25 °C settles it for all methods. Every method's barrier is along the path that is lowest by ωB97M-V, which needn't be its own lowest. Rates are Eyring's, with no tunnelling or recrossing. The continuum is that of pure water at 25 °C at every temperature, which is a rough stand-in for a hot or concentrated bath, and its own entropy is counted in the energy. Bringing molecules together costs a gas's entropy here, so a barrier from the separate reactants probably grows too fast with temperature, by roughly 15 kJ/mol in 100 K, and these rates give no reliable activation energy."}, "known_errors": "These calculations missed their check against measurements, in every method. On 31 measured rates of molecules in water, ωB97M-V's barriers are 13 kJ/mol (17%) off on average, which is over a hundredfold in rate. It orders 49 of 53 clearly different pairs of molecules' rates rightly, but its differences are about as far off as the measured ones are large. Against 19 etch rates of Si, Ge and their compounds, each taken as one site's barrier, it's 27 kJ/mol (30%) off, and orders only 16 of 21 clear pairs rightly, so it doesn't predict selectivities. Its 22 activation energies are 30 kJ/mol (51%) too low on average. No molecule tested an oxidation, fluoride's attack on Si, or any bond of Si or Ge but Si–O, and nothing tested HfO₂, ZrO₂, a low-k film or any III–V compound but AlN. For bonds of Ge, ωB97M-V rightly makes SiGe slower than Si in TMAH, but with a barrier 40 kJ/mol (46%) too high. That of Ge in H₂O₂ is 57 (83%) too high, which wrongly makes it slower than Si there, though it really etches far faster. Water's own path also runs in such a bath, so a barrier above water's doesn't mean that this etchant slows the step. In our own tests, three new searches in place of the one, with an earlier and less thorough way of following them up, moved 102 barriers by 4 kJ/mol (6%) on average, 13 of them by over 10, and by at most 26. Converging and vibrating the structures again in a triple-zeta basis on every atom moved 21 smaller cases' barriers by 1.2 kJ/mol (1.4%) on average, and by at most 4. The forces leave out the grid's response. Adding it, on a finer grid, moved 34 structures' free energies by 0.3 kJ/mol on average (0.4% of a typical barrier), and by at most 3.", "separate_reactants": {"about": "The zero of every level is the cluster alone at 1 mol/L, and the etchant together with its waters at 1 mol/L, each in the continuum.", "cluster": {"centre": "Ge2", "centre's_charge": -0.13, "centre's_neighbours": [{"atoms": "Ge2–H8", "group": "H, which leaves", "length_ang": 1.547, "bond_order": 0.97, "charge": -0.05}, {"atoms": "Ge2–Si1", "group": "SiH₃", "length_ang": 2.391, "bond_order": 0.99, "charge": 0.45, "angle_from_the_leaving_atom": 108}, {"atoms": "Ge2–Si3", "group": "SiH₃", "length_ang": 2.391, "bond_order": 0.99, "charge": 0.45, "angle_from_the_leaving_atom": 109}, {"atoms": "Ge2–Si4", "group": "SiH₃", "length_ang": 2.391, "bond_order": 0.99, "charge": 0.45, "angle_from_the_leaving_atom": 108}], "highest_filled_eV": -9.609, "lowest_empty_eV": 1.008}, "etchant_with_its_waters": {"molecules": "OH⁻ + 3 H₂O", "highest_filled_eV": -9.85}}, "mechanism": "direct: no adduct of the new group was found to lie on the path", "lowest_path_found": [{"point": "the reactants' complex", "molecules": "GeSi₃H₁₀ + OH⁻ + 3 H₂O", "free_energy_at_25_C_kJ_per_mol": {"ωB97M-V": 34.5, "PBE0-D3(BJ)": 34.3, "r²SCAN-D4": 34.3, "LC-ωPBE-D3(BJ)": 35.3, "ωB97M-V in C-PCM": 43.8}, "energy_without_thermal_terms_by_ωB97M-V_kJ_per_mol": -22.8, "centre": "Ge2", "centre's_charge": -0.12, "centre's_neighbours": [{"atoms": "Ge2–H5", "group": "H, which leaves", "length_ang": 1.546, "bond_order": 0.96, "charge": -0.06}, {"atoms": "Ge2–Si1", "group": "SiH₃", "length_ang": 2.391, "bond_order": 0.99, "charge": 0.44, "angle_from_the_leaving_atom": 110}, {"atoms": "Ge2–Si3", "group": "SiH₃", "length_ang": 2.392, "bond_order": 0.99, "charge": 0.45, "angle_from_the_leaving_atom": 108}, {"atoms": "Ge2–Si4", "group": "SiH₃", "length_ang": 2.391, "bond_order": 0.99, "charge": 0.45, "angle_from_the_leaving_atom": 110}]}, {"point": "saddle 1", "what": "Between the two ends of its descents, Ge2–O6 forms, Ge2–O9 forms, Ge2–H5 breaks and H25 moves from O9 to H5.", "unstable_mode_per_cm": "987i", "that_mode_mostly_changes": ["O9–H25", "H5–H25"], "free_energy_at_25_C_kJ_per_mol": {"ωB97M-V": 125.5, "PBE0-D3(BJ)": 119.3, "r²SCAN-D4": 113.0, "LC-ωPBE-D3(BJ)": 130.2, "ωB97M-V in C-PCM": 128.5}, "energy_without_thermal_terms_by_ωB97M-V_kJ_per_mol": 81.2, "centre": "Ge2", "centre's_charge": 0.27, "centre's_neighbours": [{"atoms": "Ge2–H5", "group": "H₂, which leaves", "length_ang": 2.223, "bond_order": 0.16, "charge": -0.32}, {"atoms": "Ge2–Si1", "group": "SiH₃", "length_ang": 2.391, "bond_order": 0.96, "charge": 0.42, "angle_from_the_leaving_atom": 77}, {"atoms": "Ge2–Si3", "group": "SiH₃", "length_ang": 2.39, "bond_order": 0.96, "charge": 0.42, "angle_from_the_leaving_atom": 74}, {"atoms": "Ge2–Si4", "group": "SiH₃", "length_ang": 2.384, "bond_order": 0.98, "charge": 0.45, "angle_from_the_leaving_atom": 76}, {"atoms": "Ge2–O6", "group": "OH", "length_ang": 1.907, "bond_order": 0.6, "charge": -0.94, "hydrogen_bonds_accepted": 0, "angle_from_the_leaving_atom": 177}, {"atoms": "Ge2–O9", "group": "OH₂", "length_ang": 4.298, "bond_order": 0, "charge": -0.84, "hydrogen_bonds_accepted": 2, "angle_from_the_leaving_atom": 17}], "other_changing_bonds": [{"atoms": "H5–H25", "length_ang": 1.012, "bond_order": 0.48}, {"atoms": "O9–H25", "length_ang": 1.248, "bond_order": 0.4}]}, {"point": "the products' complex", "molecules": "GeSi₃H₉O⁻ + H₂ + 3 H₂O", "free_energy_at_25_C_kJ_per_mol": {"ωB97M-V": 30.9, "PBE0-D3(BJ)": 34.0, "r²SCAN-D4": 21.9, "LC-ωPBE-D3(BJ)": 34.5, "ωB97M-V in C-PCM": 30.7}, "energy_without_thermal_terms_by_ωB97M-V_kJ_per_mol": -2.7, "centre": "Ge2", "centre's_charge": 0.35, "centre's_neighbours": [{"atoms": "Ge2–H5", "group": "H₂, which leaves", "length_ang": 3.631, "bond_order": 0, "charge": -0.01}, {"atoms": "Ge2–Si1", "group": "SiH₃", "length_ang": 2.408, "bond_order": 0.95, "charge": 0.38}, {"atoms": "Ge2–Si3", "group": "SiH₃", "length_ang": 2.408, "bond_order": 0.95, "charge": 0.38}, {"atoms": "Ge2–Si4", "group": "SiH₃", "length_ang": 2.409, "bond_order": 0.95, "charge": 0.38}, {"atoms": "Ge2–O8", "group": "O", "length_ang": 1.789, "bond_order": 0.87, "charge": -0.95, "hydrogen_bonds_accepted": 3}]}], "barrier": {"at_25_C_kJ_per_mol": {"ωB97M-V": 125.5, "PBE0-D3(BJ)": 119.3, "r²SCAN-D4": 113.0, "LC-ωPBE-D3(BJ)": 130.2, "ωB97M-V in C-PCM": 128.5}, "range_over_the_methods_kJ_per_mol": 17.2, "that_range_as_percent_of_ωB97M-V's_barrier": 14, "by_ωB97M-V_it_runs": "from the separate reactants to saddle 1", "its_parts_by_ωB97M-V_kJ_per_mol": {"energy_in_a_vacuum": 31.5, "the_continuum": 49.7, "zero_point_energy": -6.3, "thermal_enthalpy": 1.3, "minus_T_times_entropy": 49.4}, "the_same_rise_by_the_structures'_B3LYP-D4_kJ_per_mol": 129.5}, "rates": [{"celsius": 25, "barrier_by_ωB97M-V_kJ_per_mol": 125.5, "log10_of_the_rate_per_second_with_1_mol_per_L_of_etchant": {"ωB97M-V": -9.2, "PBE0-D3(BJ)": -8.1, "r²SCAN-D4": -7.0, "LC-ωPBE-D3(BJ)": -10.0, "ωB97M-V in C-PCM": -9.7}, "log10_of_the_dilute_rate_constant_from_the_separate_reactants_by_ωB97M-V_L_per_mol_s": -9.2}, {"celsius": 80, "barrier_by_ωB97M-V_kJ_per_mol": 134.4, "log10_of_the_rate_per_second_with_1_mol_per_L_of_etchant": {"ωB97M-V": -7.0, "PBE0-D3(BJ)": -6.1, "r²SCAN-D4": -5.2, "LC-ωPBE-D3(BJ)": -7.7, "ωB97M-V in C-PCM": -7.4}}], "net_reaction": {"about": "That bond's reaction with the neutral reagent, between separate molecules in the continuum with no explicit water, each at 1 mol/L but for water, which is pure. Against eight measured equilibria, ωB97M-V's net reactions are 28 kJ/mol (109%) too favourable for the four in which HF replaces a borate's OH, and 6 (47%) off on average for the rest.", "smiles": "O + [SiH3][GeH]([SiH3])[SiH3] >> [H][H] + [OH][Ge]([SiH3])([SiH3])[SiH3]", "free_energy_at_25_C_kJ_per_mol": {"ωB97M-V": 17.2, "PBE0-D3(BJ)": 22.4, "r²SCAN-D4": 12.1, "LC-ωPBE-D3(BJ)": 21.8, "CCSD(T)": 21.6, "ωB97M-V in C-PCM": 13.3}, "energy_without_thermal_terms_by_ωB97M-V_kJ_per_mol": 30.3}, "other_saddles_or_held_points": {"about": "These are the structures' own B3LYP-D4 energies, with no thermal terms, above the reactants' complex. None is on the paths above.", "list": [{"between": ["the products' complex", "an intermediate with the bond broken and a new group on the centre"], "is_a_saddle": true, "energy_kJ_per_mol": 97.6, "changing_bonds_ang": ["H–H 1.06", "O–H 1.19"]}, {"between": ["the products' complex", "an adduct"], "is_a_saddle": true, "energy_kJ_per_mol": 107.5, "changing_bonds_ang": ["Ge–H 2.40", "H–H 0.96", "O–H 1.33"]}, {"between": ["an intermediate with the bond broken and a new group on the centre", "an adduct"], "is_a_saddle": false, "energy_kJ_per_mol": 114.0, "changing_bonds_ang": ["Ge–H 3.51"]}, {"between": ["the reactants' complex", "an intermediate with the bond broken and a new group on the centre"], "is_a_saddle": true, "energy_kJ_per_mol": 120.2, "changing_bonds_ang": ["Ge–H 2.15"]}, {"between": ["an adduct", "a side reaction's product"], "is_a_saddle": true, "energy_kJ_per_mol": 128.4, "changing_bonds_ang": ["Si–Ge 3.05"]}]}, "starts_in_the_search": 8403, "series": ["Ge–H, with H or SiH₃ on the centre, in which what changes is the number of SiH₃ groups on the centre", "Ge–H, with OH or SiH₃ on the centre, in which what changes is the number of SiH₃ groups on the centre", "Ge–H, with F or SiH₃ on the centre, in which what changes is the number of SiH₃ groups on the centre", "Ge–H, with SiH₃ or GeH₃ on the centre, in which what changes is the number of GeH₃ groups on the centre", "M–H with three M′H₃ groups, in which what changes is the elements M and M′", "Ge(SiH₃)₃–H with each etchant"], "structures_ang": {"the separate cluster": ["Si 1.517 1.681 0.146", "Ge -0.335 0.299 -0.470", "Si 0.434 -1.801 -1.315", "Si -1.781 -0.033 1.405", "H 1.044 3.000 0.644", "H 2.298 1.022 1.225", "H 2.415 1.908 -1.017", "H -1.134 1.016 -1.584", "H 1.203 -2.516 -0.263", "H -0.711 -2.656 -1.726", "H 1.320 -1.600 -2.492", "H -2.950 -0.870 1.029", "H -2.279 1.270 1.921", "H -1.041 -0.719 2.496"], "the reactants' complex": ["Si 0.121 -2.197 0.894", "Ge -1.183 -0.203 0.699", "Si -3.136 -0.399 2.065", "Si -1.835 0.155 -1.573", "H -0.368 1.009 1.203", "O 2.711 1.021 -0.812", "O 0.794 2.786 -1.013", "O 2.295 -0.788 -2.644", "O 2.611 0.448 1.735", "H -0.727 -3.359 0.515", "H 1.303 -2.166 -0.002", "H 0.578 -2.392 2.295", "H -3.979 0.822 1.966", "H -3.946 -1.565 1.623", "H -2.764 -0.598 3.491", "H -2.828 -0.882 -1.960", "H -2.464 1.491 -1.740", "H -0.675 0.053 -2.494", "H 3.545 1.477 -0.994", "H 1.543 2.102 -0.933", "H 0.223 2.608 -0.252", "H 2.458 -0.078 -1.932", "H 1.360 -0.695 -2.876", "H 2.653 0.670 0.743", "H 1.708 0.682 1.997"], "saddle 1": ["Si -1.297 -1.596 0.192", "Ge 1.011 -1.404 -0.404", "Si 2.460 -1.063 1.467", "Si 1.446 0.027 -2.261", "H 0.535 0.625 0.370", "O 1.492 -3.094 -1.143", "O -2.668 1.500 2.536", "O -2.253 2.393 -1.811", "O -1.008 2.265 0.563", "H -2.129 -0.654 -0.601", "H -1.806 -2.975 -0.057", "H -1.491 -1.294 1.635", "H 1.672 -0.821 2.704", "H 3.329 -2.251 1.711", "H 3.350 0.105 1.237", "H 0.200 0.714 -2.690", "H 2.451 1.060 -1.897", "H 1.972 -0.732 -3.431", "H 1.367 -3.801 -0.492", "H -2.478 0.558 2.655", "H -2.040 1.791 1.816", "H -0.491 3.056 0.784", "H -1.702 1.863 -2.405", "H -1.773 2.363 -0.936", "H -0.149 1.366 0.457"], "the products' complex": ["Si 2.317 -0.878 -0.931", "Ge 0.590 0.482 0.054", "Si 0.850 0.523 2.447", "Si 0.797 2.728 -0.793", "H -0.307 -2.892 1.053", "O -2.540 -0.714 1.677", "O -2.540 1.463 -1.719", "O -1.020 -0.172 -0.371", "O -0.968 -2.306 -1.865", "H 3.656 -0.336 -0.571", "H 2.247 -2.284 -0.454", "H 2.210 -0.886 -2.416", "H -0.187 1.381 3.082", "H 0.747 -0.840 3.033", "H 2.185 1.078 2.805", "H -0.211 3.634 -0.179", "H 0.614 2.764 -2.269", "H 2.149 3.271 -0.485", "H -2.813 0.144 2.032", "H -2.120 1.567 -2.585", "H -1.933 0.830 -1.211", "H -1.946 -0.487 0.886", "H -0.104 -3.571 1.328", "H -0.980 -1.480 -1.276", "H -0.696 -3.020 -1.272"]}, "run_times": ["search by a learned potential (OrbMol-v2) plus a model of solvation (25 atoms): 848 s on 32 vCPUs (AMD EPYC).", "convergence of saddles, with the descents to their ends, by B3LYP-D4 in C-PCM water, in PySCF, 5 runs (25 atoms): 417 to 1,668 s each on 8 vCPUs (AMD EPYC).", "relaxation of the lowest candidates by B3LYP-D4 in C-PCM water, in PySCF, 3 runs (25 atoms): 183 to 494 s each on 8 vCPUs (AMD EPYC).", "vibrations by B3LYP-D4 in C-PCM water, in PySCF, 6 runs (14 to 25 atoms): 105 to 745 s each on 16 vCPUs (AMD EPYC).", "search by a learned potential (OrbMol-v2) plus a model of solvation, 3 runs (11 to 15 atoms): 23 to 298 s each on 16 vCPUs (AMD EPYC).", "relaxation of the lowest candidates by B3LYP-D4 in C-PCM water, in PySCF, 5 runs (2 to 15 atoms): 12 to 122 s each on 4 vCPUs (AMD EPYC).", "vibrations by B3LYP-D4 in C-PCM water, in PySCF, 3 runs (2 to 11 atoms): 4 to 101 s each on 4 vCPUs (AMD EPYC).", "search by a learned potential (OrbMol-v2) plus a model of solvation, 2 runs (2 to 3 atoms): 10 to 13 s each on 4 vCPUs (AMD EPYC).", "def2-TZVPD single points in PySCF, in four functionals in SMD water, and in ωB97M-V also in C-PCM and a vacuum, 8 runs (2 to 25 atoms): 5 to 886 s each on 4 vCPUs (AMD EPYC, Intel Xeon)."]}